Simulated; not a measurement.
{"formula": "Ti5IrZn4", "space_group": "P4/mmm", "property": "Bader charges", "method": {"name": "r²SCAN, with Bader's analysis of the density", "program": "our DFT code", "known_error": "In our tests on over 100 crystals, our DFT code's and VASP's mean charges of an element differed by 0.01 e in the median, and by about 0.3 e at most, in perchlorates, where our DFT code's match a calculation with all the electrons."}, "notes": ["Sites are numbered by element in the order of the structure's list, and are given only where an element's atoms differ by 0.05 e or more.", "A Bader charge is not an oxidation state: in a salt it's usually smaller, and in an alloy it also counts how the atoms share the space.", "Our own script averages the atoms' charges, and gives any maximum of the density on a bond between two like atoms of a non-metal or metalloid to those atoms.", "Electrons between the atoms, as in an electride, count as an atom's unless the density has a maximum there.", "The values leave out spin–orbit coupling."], "values": {"mean_charges_e": {"Ti": 1.2, "Ir": -1.83, "Zn": -1.04}, "charges_of_unlike_sites_e": {"Ti1": 1.09, "Ti2": 1.09, "Ti3": 1.36, "Zn1": -1.08, "Zn2": -1.0}, "mean_basin_volumes_Å3": {"Ti": 11.3, "Ir": 22.5, "Zn": 18.1}}, "structure": {"cell": {"a": 3.119, "c": 15.543}, "sites": [["Ti", "1a", 0, 0, 0], ["Ti", "2g", 0, 0, 0.2009], ["Ti", "2g", 0, 0, 0.4019], ["Ir", "1d", 0.5, 0.5, 0.5], ["Zn", "2h", 0.5, 0.5, 0.1001], ["Zn", "2h", 0.5, 0.5, 0.3005]], "relaxed_in": "r²SCAN", "starting_structure": "a calculated one from the Alexandria database"}, "ground_state": {"method": "r²SCAN", "program": "our DFT code", "energy_above_hull_meV_per_atom": 60, "magnetic_order": "none"}, "run_times": {"this_property": ["Our DFT code, r²SCAN single point with Bader charges (10 atoms, 576 k-points): 24 s on 4 vCPUs (AMD EPYC)."]}}